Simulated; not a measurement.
{"material": "amorphous Al₇₅Hf₁₀Zr₁₀Si₅ oxide", "nominal_atomic_percent": {"Al": 28.57, "Hf": 3.81, "O": 61.9, "Si": 1.9, "Zr": 3.81}, "how_its_cells_were_made": "The learned potential PET-MAD-S 1.6 cooled 6 melts of about 98 atoms (starting temperature 3200 to 3500 K) at 70 to 76 K/ps, with its pressure corrected to DFT's, to 45% of their starting temperature, and then to 300 K in a few ps. VASP, in r²SCAN+rVV10 without spin, then relaxed each glass's atoms and volume at 0 K. Springs kept the hot anions from pairing. So fast a quench leaves more disorder than a real glass has, and the composition may really crystallise or unmix.", "cell": "Number 6 of 6. One cell's values scatter about the glass's.", "atoms_in_the_cell": {"Al": 28, "Hf": 3, "O": 60, "Si": 2, "Zr": 4}, "structure": {"method": "A learned potential's quench, last relaxed in r²SCAN+rVV10 by our DFT code.", "cubic_cell_side_angstrom": 10.359, "positions_angstrom": {"Al": [[4.06, 8.69, 3.84], [5.94, 3.07, 9.28], [7.12, 6.2, 6.87], [8.26, 8.92, 7.16], [7.57, 6.67, 10.18], [6.68, 3.29, 6.17], [4.78, 5.86, 5.7], [9.62, 4.71, 1.94], [9.6, 6.16, 7.84], [7.19, 4.39, 3.64], [3.54, 8.64, 8.82], [0.7, 3.67, 8.52], [6.26, 9.78, 2.1], [8.46, 9.97, 10.16], [1.83, 6.01, 9.33], [4.82, 5.79, 8.84], [5.12, 4.98, 1.32], [8.49, 3.05, 8.31], [0.45, 8.52, 8.82], [5.43, 1.5, 4.41], [1.82, 4.95, 6.29], [1.92, 2.78, 0.51], [2.31, 6.15, 2.57], [5.81, 10.15, 9.07], [9.9, 7.24, 1.06], [9.07, 1.26, 5.65], [5.46, 8.8, 6.13], [4.16, 7.86, 0.9]], "Hf": [[10.15, 1.78, 2.4], [9.19, 9.35, 3.81], [7.14, 2.05, 1.3]], "O": [[5.97, 5.2, 2.77], [5.93, 1.06, 2.67], [6.68, 0.04, 0.44], [3.66, 6.14, 1.27], [10.09, 2.18, 8.63], [4.99, 8.71, 9.92], [2.97, 4.91, 3.61], [10.12, 10.02, 9.33], [1.67, 3.36, 7.07], [7.58, 9.03, 2.88], [2.83, 0.97, 6.72], [6.7, 2.86, 4.4], [1.72, 4.36, 9.81], [0.33, 3.41, 1.33], [7.88, 6.48, 8.47], [5.87, 6.07, 10.31], [3.03, 10.14, 3.66], [8.46, 8.19, 0.21], [5.28, 10.02, 4.85], [1.95, 9.16, 8.2], [8.82, 5.8, 6.24], [8.92, 0.81, 1.16], [2.68, 8.75, 0.41], [2.62, 7.79, 3.08], [6.44, 5.1, 5.47], [1.11, 5.89, 7.68], [8.28, 2.49, 6.58], [1.4, 2.7, 3.72], [8.6, 9.94, 5.8], [5.26, 2.22, 6.25], [7.59, 2.36, 9.68], [7.02, 7.97, 6.35], [0.55, 7.12, 9.89], [6.84, 3.92, 7.89], [0.61, 6.0, 2.02], [7.52, 9.83, 8.51], [5.14, 1.5, 8.85], [0.61, 0.13, 3.59], [0.39, 1.03, 6.16], [9.68, 7.6, 4.54], [10.33, 8.66, 2.01], [9.72, 7.98, 7.57], [4.52, 7.55, 5.15], [4.76, 9.34, 7.64], [4.44, 4.08, 8.87], [8.85, 5.18, 3.69], [9.52, 4.52, 8.51], [5.4, 6.34, 7.33], [3.18, 3.27, 1.65], [1.47, 1.11, 1.31], [8.34, 3.35, 2.24], [4.95, 8.62, 2.28], [0.76, 5.42, 5.03], [5.77, 3.44, 0.68], [3.55, 4.77, 6.23], [2.34, 1.98, 9.23], [8.72, 5.84, 0.89], [3.78, 2.31, 4.14], [8.88, 1.27, 3.92], [3.36, 6.81, 8.99]], "Si": [[2.88, 3.35, 3.24], [9.66, 6.04, 4.84]], "Zr": [[2.04, 1.06, 4.85], [3.74, 2.61, 7.53], [1.13, 0.82, 8.09], [1.78, 9.56, 2.04]]}}, "density": {"method": "The volume that VASP's r²SCAN+rVV10 gave after the learned potential's quench.", "known_error": "It was 4% from the measured density (root mean square) in 45 oxide glasses and dense films.", "g_per_cm3": 3.99}, "thermal_conductivity": {"method": "Calculated by the harmonic theory of Allen and Feldman, in r²SCAN+rVV10 without spin, by our plane-wave PAW DFT code. That relaxed the cell's atoms again at its volume, to 0.003 eV/Å, and found its force constants by perturbation theory, at 500 eV and Γ. They were interpolated to 4×4×4 wavevectors, with the long-ranged forces of the Born charges. A mode's diffusivity sums its couplings to the others by the heat flux, and we gave that sum's delta function a Gaussian's standard deviation of 1.5 meV, which is four spacings of the lower half of the modes. The modes have Bose–Einstein statistics, and the structure is frozen at every temperature. Anharmonicity, the long free paths of sound waves, any electrons' heat and a film's interfaces are left out.", "known_error": "It usually reads low, and it failed its check on films. For about 55 bulk oxide glasses at room temperature, it gave a median 0.8 of the measured value, and 0.65 to 1.1 for eight in ten. About a quarter of those were measured as diffusivities, which we multiplied by our own heat capacities. For 19 oxide and nitride films the median was 0.8 too, but that range was 0.5 to 1.6, and it predicted the changes between one laboratory's films no better than assuming none. In–Zn and In–Ga–Zn oxides read 0.45 to 0.75, and no oxide of Hf or Zr could be checked. Other temperatures are nearly unchecked, and the cold values can be much lower still, as Si₃N₄'s was at 100 K.", "at_300_k_w_per_m_k": 1.19, "along_x_y_and_z_at_300_k_w_per_m_k": [1.32, 1.16, 1.1], "by_temperature_w_per_m_k": {"100 K": 0.457, "150 K": 0.722, "200 K": 0.928, "250 K": 1.08, "300 K": 1.19, "400 K": 1.34, "500 K": 1.42, "600 K": 1.48}}, "dielectric_response": {"method": "Perturbation theory in r²SCAN+rVV10 by our DFT code, on a shifted 2×2×2 mesh, with the ions' part from the harmonic modes at Γ. One soft mode can dominate that part in a cell.", "known_error": "These weren't themselves checked against measurements. In 356 oxide cells both constants were a median 2% above those of a method in VASP, whose static constant erred by about 25% against measured oxides. That one was 1.6 to 1.8 times too high for five of nine films with much La or Zr, and only 0.4 to 0.6 of the four highest measured constants, those of Nb₂O₅, SrTa₂O₆, LaLuO₃ and a bismuth borate.", "electronic_dielectric_constant": 3.08, "static_dielectric_constant": 11.2, "mean_born_charges_e": {"Al": 2.85, "Hf": 4.35, "O": -1.96, "Si": 3.26, "Zr": 4.51}}, "run_times": ["r²SCAN+rVV10 relaxation, perturbation theory with a field and Allen–Feldman sums in our DFT code (97 atoms): 353 s on 16 vCPUs (AMD EPYC)."]}